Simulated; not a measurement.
{"formula": "La3Ir", "space_group": "Pnma", "property": "pair of antisites", "of": {"defect": "Ir and La on each other's sites", "charge": 0}, "method": {"name": "r²SCAN supercell, relaxed in a fixed cell", "program": "dft", "known_error": "It wasn't checked against measurement; in our tests larger cells changed it by up to 0.52 eV, and may change it by more where the two atoms aren't neighbours or leave their sites."}, "notes": ["Two nearby atoms of unlike elements, from among Ir and La, were exchanged in a ferromagnetic supercell of 48 atoms that repeats every 10.0 Å, and all atoms were relaxed in the fixed cell.", "An element's sites are numbered in the order in which the structure lists them.", "The values leave out spin–orbit coupling."], "caution": "The crystal's structure or ground state is in some doubt; see the notes after the results.", "values": {"energy_to_exchange_two_nearby_atoms_eV": 4.01}, "structure": {"cell": {"a": 7.391, "b": 10.252, "c": 6.72}, "sites": [["La", "4c", 0.0483, 0.25, 0.1472], ["La", "8d", 0.1598, 0.0688, 0.6756], ["Ir", "4c", 0.3751, 0.25, 0.9345]], "relaxed_in": "r²SCAN", "starting_structure": "a calculated one from the Materials Project"}, "ground_state": {"method": "r²SCAN", "program": "dft", "energy_above_hull_meV_per_atom": 0, "magnetic_order": "ferromagnetic"}, "notes_on_the_results": {"notes": ["The cheapest pair that stays exchanged is Ir–La1 (4.11 Å), whose exchange takes 4.01 eV.", "The mean distance to the atoms that were nearest to each site goes from 2.95 to 3.23 Å with La on Ir's site (6 La, which end at 2.96 to 3.49 Å) and from 2.95 to 2.83 Å with Ir on La1's site (2 Ir). Those atoms are each site's nearest before the swap, and needn't be so afterwards. The distances that shorten by 0.4 Å or more, to under 3.6 Å, are 1 Ir–La from 3.95 to 2.59 Å and 2 Ir–La from 4.09 to 3.15 Å. One Ir atom moves by 1.1 Å.", "It changes the crystal's net moment by −2.41 μB.", "A learned potential (PET-OMat) gave DFT its first guess. It also pushed the atoms around this pair to look for other minima, and the lowest that it reached in that way went back in DFT. Ir–La2 (3.00 Å), Ir–La2 (2.90 Å), Ir–La1 (3.09 Å), Ir–La1 (2.81 Å) and Ir–La2 (3.66 Å) don't count, since on relaxing one of the two atoms goes back to its own site. But the exchange of Ir–La2 (3.00 Å) then leaves another defect, with an atom of Ir 3.6 Å from the nearest Ir site. That takes only about 0.9 eV, on the relaxation's k-points and with no further check, so the crystal may disorder more easily than its swap suggests.", "The remaining notes are on the crystal's structure and ground state.", "DFT often gives a metal weak moments that the real one lacks, so this one's may not be real."]}, "run_times": {"this_property": ["The learned potential PET-OMat, relaxations of a supercell with an antisite pair, 2 runs (48 atoms): 24 s (4 defect positions) and 71 s (2 defect positions) on 16 vCPUs (AMD EPYC).", "r²SCAN relaxation in a fixed cell, 9 runs (48 atoms, 12 k-points, spin-polarised): from 3.1 min (5 steps) to 64 min (44 steps) on 16 vCPUs, summing to 3.5 h.", "r²SCAN single point, 31 runs (spin-polarised): from 50 s (16 atoms, 36 k-points) to 19 min (48 atoms, 12 k-points) on 16 vCPUs, summing to 4.3 h.", "Together these used 125 vCPU-hours.", "Its runs, timed or not, include those on the perfect crystal."]}}